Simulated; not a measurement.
{"formula": "Rh6B2P", "space_group": "C2/m", "property": "Bader charges", "method": {"name": "r²SCAN, with Bader's analysis of the density", "program": "our DFT code", "known_error": "In our tests on over 100 crystals, our DFT code's and VASP's mean charges of an element differed by 0.01 e in the median, and by about 0.3 e at most, in perchlorates, where our DFT code's match a calculation with all the electrons."}, "notes": ["A Bader charge is not an oxidation state: in a salt it's usually smaller, and in an alloy it also counts how the atoms share the space.", "Our own script averages the atoms' charges, and gives any maximum of the density on a bond between two like atoms of a non-metal or metalloid to those atoms.", "Electrons between the atoms, as in an electride, count as an atom's unless the density has a maximum there."], "values": {"mean_charges_e": {"Rh": -0.1, "B": 0.19, "P": 0.24}, "mean_basin_volumes_Å3": {"Rh": 15.1, "B": 6.5, "P": 10.9}}, "structure": {"cell": {"a": 7.926, "b": 3.415, "c": 8.624, "beta": 101.35}, "sites": [["Rh", "4i", 0.0093, 0, 0.2653], ["Rh", "4i", 0.3219, 0, 0.9057], ["Rh", "4i", 0.3353, 0, 0.4186], ["B", "4i", 0.3249, 0, 0.6586], ["P", "2a", 0, 0, 0]], "relaxed_in": "r²SCAN", "starting_structure": "a calculated one from the Alexandria database"}, "ground_state": {"method": "r²SCAN", "program": "our DFT code", "energy_above_hull_meV_per_atom": 72, "magnetic_order": "none"}, "run_times": {"this_property": ["Our DFT code, r²SCAN single point with Bader charges (9 atoms, 882 k-points): 9 s on 16 vCPUs (AMD EPYC)."]}}